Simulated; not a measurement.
{"formula": "CaHf(AsO4)2", "space_group": "I-4m2", "property": "band gap under pressure", "method": {"name": "r²SCAN, from cells of slightly less and more volume with the shape and atoms relaxed, at 0 K", "program": "dft", "known_error": "In our tests of r²SCAN on nine mostly stiff crystals without moments, the gap's dE/d ln V was on average 1.0 eV from the measured one and its dE/dP 7 meV per GPa, though a soft crystal's error per GPa can be many times that."}, "notes": ["The slopes leave out spin–orbit coupling, which can change them.", "The remaining notes are on the crystal's structure and ground state.", "The gap in r²SCAN is typically 20 to 30% too narrow, by our tests."], "structure": {"cell": {"a": 6.919, "c": 6.136}, "sites": [["Ca", "2a", 0, 0, 0], ["Hf", "2c", 0, 0.5, 0.25], ["As", "2b", 0, 0, 0.5], ["As", "2d", 0, 0.5, 0.75], ["O", "8i", 0.1926, 0, 0.6694], ["O", "8i", 0.3236, 0, 0.0608]], "relaxed_in": "r²SCAN", "starting_structure": "a calculated one from the Alexandria database"}, "values": {"gap_slope_with_pressure_meV_per_GPa": 41.5, "gap_slope_with_log_volume_eV": -6.19, "least_direct_gap_slope_with_log_volume_eV": -6.01, "hydrostatic_bulk_modulus_GPa": 149}, "ground_state": {"method": "r²SCAN", "program": "dft", "energy_above_hull_meV_per_atom": 19, "band_gap_eV": 4.44, "band_gap_with_spin_orbit_eV": 4.44, "magnetic_order": "none"}, "notes_on_the_results": {"notes": ["With 2% less and more volume (steps of 0.02 in ln V), and the shape and atoms relaxed, the pressure changes by +3.15 and −2.81 GPa, which is a bulk modulus of 149 GPa. Each 1% of volume changes a by 0.42% and c by 0.17%.", "The r²SCAN gap changes by +126 meV when squeezed and by −122 meV when stretched, so dE/d ln V is −6.19 eV and dE/dP is 41.5 meV per GPa.", "The least direct gap changes by +122 meV when squeezed and by −118 meV when stretched, so its dE/d ln V is −6.01 eV and its dE/dP is 40.3 meV per GPa."]}, "run_times": {"this_property": ["r²SCAN relaxation in a fixed cell, 5 runs (12 atoms, 256 k-points): from 10 s (1 step) to 19 s (4 steps) on 16 vCPUs (Intel Xeon), summing to 71 s.", "r²SCAN single point with band energies, 3 runs (12 atoms, 4×4×4 k-mesh, bands at 40 k-points): 18 to 19 s each on 4 vCPUs (Intel Xeon), summing to 55 s.", "Together these used 23 vCPU-minutes."]}}